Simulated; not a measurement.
{"formula": "AlTe", "space_group": "C2/m", "property": "lattice thermal conductivity", "of": {"temperature_K": 300}, "method": {"name": "the phonons' Boltzmann equation with three-phonon, four-phonon and isotope scattering, and wave-like tunnelling between branches, on forces from r²SCAN+rVV10", "program": "The DFT code, phono3py 4.13 and FourPhonon 1.3, with our own scripts for the force constants", "known_error": "In our test of r²SCAN+rVV10 near 300 K on 14 crystals of layers or chains, and none of molecules, it was typically a factor of 1.4 from the measured value, and mostly too high."}, "notes": ["The conductivity is a mean over directions, for the perfect lattice as it is at 0 K, whether or not that survives to this temperature.", "The force constants were fitted to the forces in 118 randomly displaced supercells, with Born charges found by perturbation theory with r²SCAN.", "Across weak bonds the value is the least sure: in three layered crystals, other random supercells moved it by 11 to 24%, and the ratio of the best direction to the worst by up to 37%.", "The strongest bonds set the cubic forces' share, which says little of a loosely held atom.", "The carriers' medians are weighted by the heat that each mode carries, and that of the free path needn't be the product of the other two. These medians follow whichever modes still carry the heat, so more scattering can raise them.", "The carriers' speed along a direction is only its part that way, and the figures that name no direction are of the mean.", "Branches are counted from the lowest at each wavevector.", "The phonons' mesh has 714 wavevectors, and a listed mode's share of the heat is that of all its equivalent wavevectors together. The modes nearest Γ also stand for the longer waves that the mesh misses, so their shares, and those of the lowest frequencies, depend on the mesh.", "Tunnelling between branches is in the conductivity, and is left out of the shares of the heat and of the medians.", "The grains' walls are taken to scatter every phonon. The values by axis within one grain include tunnelling.", "An element's sites are numbered in the order in which the structure lists them.", "Wavevectors q are in the reciprocal axes of the conventional cell.", "The values leave out spin–orbit coupling.", "The remaining notes are on the crystal's structure and ground state.", "The gap in r²SCAN+rVV10 is typically 20 to 30% too narrow, by our tests."], "structure": {"cell": {"a": 17.989, "b": 4.093, "c": 10.701, "beta": 106.44}, "sites": [["Al", "4i", 0.0656, 0, 0.0864], ["Al", "4i", 0.255, 0, 0.6962], ["Al", "4i", 0.3592, 0, 0.5782], ["Te", "4i", 0.0451, 0, 0.3265], ["Te", "4i", 0.3432, 0, 0.3234], ["Te", "4i", 0.344, 0, 0.9431]], "relaxed_in": "r²SCAN+rVV10", "starting_structure": "a calculated one from the Alexandria database"}, "values": {"conductivity_W_per_m_K": 5.8, "conductivity_by_axis_W_per_m_K": {"a": 2.0, "b": 12, "c": 2.5}, "principal_conductivities_W_per_m_K": [1.1, 4.2, 12], "isotopically_pure_conductivity_W_per_m_K": 6.1, "conductivity_in_100_nm_grains_W_per_m_K": 3.4, "conductivity_by_axis_within_one_100_nm_grain_W_per_m_K": {"a": 1.1, "b": 7.1, "c": 1.4}, "frequency_below_which_heat_is_carried_in_100_nm_grains_cm-1": {"50%": 52, "90%": 91}, "percent_of_heat_by_the_lowest_three_branches_in_100_nm_grains": 42, "lattice_thermal_diffusivity_mm2_per_s": 4.8, "isochoric_heat_capacity_MJ_per_m3_K": 1.21, "heat_carriers": {"median_free_path_nm": 54, "median_speed_km_per_s": 1.6, "median_lifetime_ps": 29, "percent_of_heat_capacity_that_carries_half_the_heat": 2.8}, "heat_carriers_along_the_best_direction": {"median_speed_km_per_s": 1.4, "median_lifetime_ps": 28, "percent_of_heat_capacity_that_carries_half_the_heat": 2.7}, "heat_carriers_along_the_worst_direction": {"median_speed_km_per_s": 0.7, "median_lifetime_ps": 41, "percent_of_heat_capacity_that_carries_half_the_heat": 0.52}, "frequency_below_which_heat_is_carried_cm-1": {"50%": 40, "90%": 84}, "percent_of_heat_by_frequency_cm-1": {"0 to 10": 4, "10 to 20": 15, "20 to 30": 18, "30 to 40": 13, "40 to 50": 12, "50 to 60": 8, "60 to 70": 8, "70 to 80": 10, "80 to 90": 6, "90 to 100": 3, "over 100": 4}, "percent_of_heat_by_branch": {"1": 15, "2": 22, "3": 19, "4": 6, "5": 6, "6": 5, "7 to 36": 27}, "modes_that_carry_the_most_heat": [{"branch": 3, "at": "q = (0, 1/17, 1/7)", "equivalent_wavevectors": 4, "frequency_cm-1": 23, "speed_km_per_s": 3.7, "lifetime_ps": 140, "percent_of_heat": 3.4}, {"branch": 2, "at": "q = (0, 0, 1/7)", "equivalent_wavevectors": 2, "frequency_cm-1": 7, "speed_km_per_s": 2.0, "lifetime_ps": 780, "percent_of_heat": 2.9}, {"branch": 3, "at": "q = (0, 1/17, 0)", "equivalent_wavevectors": 2, "frequency_cm-1": 20, "speed_km_per_s": 4.0, "lifetime_ps": 150, "percent_of_heat": 2.5}, {"branch": 2, "at": "q = (1/3, 1/17, 0)", "equivalent_wavevectors": 4, "frequency_cm-1": 16, "speed_km_per_s": 2.0, "lifetime_ps": 170, "percent_of_heat": 1.4}, {"branch": 3, "at": "q = (1/3, 1/17, −1/7)", "equivalent_wavevectors": 4, "frequency_cm-1": 24, "speed_km_per_s": 3.5, "lifetime_ps": 51, "percent_of_heat": 1.2}, {"branch": 3, "at": "q = (0, 0, 1/7)", "equivalent_wavevectors": 2, "frequency_cm-1": 17, "speed_km_per_s": 3.6, "lifetime_ps": 100, "percent_of_heat": 1.2}, {"branch": 3, "at": "q = (1/3, 1/17, 0)", "equivalent_wavevectors": 4, "frequency_cm-1": 27, "speed_km_per_s": 3.4, "lifetime_ps": 44, "percent_of_heat": 1.0}, {"branch": 3, "at": "q = (1/3, 0, 0)", "equivalent_wavevectors": 2, "frequency_cm-1": 18, "speed_km_per_s": 2.8, "lifetime_ps": 93, "percent_of_heat": 1.0}], "heat_capacity_weighted_anharmonic_linewidth_percent_of_frequency": 0.64, "cubic_forces_at_classical_thermal_displacements_percent_of_harmonic": 18, "four_phonon_percent_of_heat_carrying_phonons_scattering": 9, "tunnelling_percent_of_conductivity": 1}, "ground_state": {"method": "r²SCAN+rVV10", "program": "dft", "energy_above_hull_meV_per_atom": 3, "magnetic_order": "none"}, "notes_on_the_results": {"notes": ["The direction of the lowest principal value lies 32° from a.", "The conductivity would be 12% higher without four-phonon scattering, and 13% lower in the relaxation-time approximation.", "Our own correction for the longest sound waves, which phono3py's mesh samples poorly, gives 8% of the conductivity.", "By the fitted force constants, the lowest optical mode at Γ is 43 cm⁻¹, moving the atoms mostly along a, with 86% of its kinetic energy on Te (43% on Te1 and 26% on Te2) and 14% on Al; and the lowest mode of the waves that double the cell, at q = (0, 0, 1/2), is 10 cm⁻¹, with 86% of its kinetic energy on Te (44% on Te3 and 25% on Te1) and 14% on Al. Under 40 cm⁻¹ the fit can be off by tens of cm⁻¹, and can hide a weak instability. A mode can be low because its atoms are heavy, so these shares needn't show which atom is held most loosely.", "A separate calculation of its harmonic spectrum, by frozen waves, found no imaginary mode at its own wavevectors.", "The remaining notes are on the crystal's structure and ground state.", "An estimate puts this formula's other structure higher. It rests on a stored DFT result in the DFT code's r²SCAN, shifted by a fit to the scale of the DFT code's r²SCAN+rVV10. Only the shift depends on a structure that a learned potential relaxed."]}, "run_times": {"this_property": ["Drawing of randomly displaced supercells: 1 s on 4 vCPUs (AMD EPYC).", "r²SCAN+rVV10 single point, 122 runs: from 5 s (48 atoms, 4 k-points) to 47 s (60 atoms, 2×2×2 k-mesh) on 16 vCPUs, summing to 25 min.", "r²SCAN DFPT permittivity and Born charges with their ground state (12 atoms, 60 k-points, further k-points of its own for the field's response): 26 s on 16 vCPUs (AMD EPYC).", "phono3py and FourPhonon, phonon Boltzmann transport with three-phonon scattering and randomly sampled four-phonon processes, after a fit of force constants to given forces (12 atoms, 714 three-phonon q-points): 6.0 min on 16 vCPUs (AMD EPYC).", "Together these used 8.3 vCPU-hours."]}}